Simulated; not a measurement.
{"series": "Capture at the levels of Co_Si in 3C-SiC", "what_changes": "the charge", "about": "These values are gathered from the members' own records, and the series may have further members that aren't given here. A pair of members is compared in the methods that have both. The methods disagree on it if two put it in opposite orders, each by more than any stated margin, and it's otherwise too close to tell if one is within that margin. Signs are counted likewise. A percentage is null where the mean size is within the margin. Agreement between methods doesn't show that they're right.", "quantities": [{"quantity": "the level above the valence band, in eV", "methods_and_checks": ["DFT, in supercells of 120 to 224 sites, with the screened hybrid HSE06, r²SCAN with 1/ε∞ of exact exchange (DD-r²SCAN), the middle-range hybrid HISS and plain r²SCAN. Each has its own band edges and its own curves, along the line between the two charges' minima. A small v is a vacancy. HSE06's levels passed their lab check, missing 55 measured ones, mostly in Si, Ge and GaN, by 0.13 eV on average (10% of the gap), while HISS's and r²SCAN's failed it. HSE06's differences within a host missed by 0.14 eV, nearly their own mean size, its only three in oxides were about 0.4 eV too shallow, and no gate oxide or silicon nitride was checked."], "members": [{"member": "(+1/0)", "note": "Its own record has further notes.", "HSE06": 0.97, "DD-r²SCAN": 1.09, "HISS": 0.98, "r²SCAN": 0.92}, {"member": "(-1/-2)", "note": "Its own record has further notes.", "HSE06": 1.94, "DD-r²SCAN": 2.12, "HISS": 2.05, "r²SCAN": 1.71}], "agreement": {"margin": 0.03, "all methods": {"on_each_member's_sign": {"disagree": 0}, "on_each_pair's_order": {"disagree": 0}}, "DD-r²SCAN against HSE06": {"on_each_member's_sign": {"disagree": 0}, "on_each_pair's_order": {"disagree": 0}, "mean_absolute_difference_as_percent_of_the_mean_size": 10.3, "mean_absolute_difference_in_changes_between_members_as_percent_of_their_mean_size": 6.2}, "HISS against HSE06": {"on_each_member's_sign": {"disagree": 0}, "on_each_pair's_order": {"disagree": 0}, "mean_difference": 0.06, "mean_absolute_difference_as_percent_of_the_mean_size": 4.1, "mean_absolute_difference_in_changes_between_members_as_percent_of_their_mean_size": 10.3}, "r²SCAN against HSE06": {"on_each_member's_sign": {"disagree": 0}, "on_each_pair's_order": {"disagree": 0}, "mean_difference": -0.14, "mean_absolute_difference_as_percent_of_the_mean_size": 9.6, "mean_absolute_difference_in_changes_between_members_as_percent_of_their_mean_size": 18.6}}}, {"quantity": "the mean of the two charges' relaxation energies, in eV", "methods_and_checks": ["DFT, in supercells of 120 to 224 sites, with the screened hybrid HSE06, r²SCAN with 1/ε∞ of exact exchange (DD-r²SCAN), the middle-range hybrid HISS and plain r²SCAN. Each has its own band edges and its own curves, along the line between the two charges' minima. A small v is a vacancy. These missed their lab check: 20 in HSE06, mostly in GaN, were too large by 0.17 eV on average (53% of their mean), as an offset and not a factor, though changes within a host were good to 28%."], "members": [{"member": "(+1/0)", "note": "Its own record has further notes.", "HSE06": 0.41, "DD-r²SCAN": 0.42, "HISS": 0.31, "r²SCAN": 0.3}, {"member": "(-1/-2)", "note": "Its own record has further notes.", "HSE06": 0.25, "DD-r²SCAN": 0.25, "HISS": 0.29}]}, {"quantity": "the classical barrier to capturing an electron, in eV, where the level is in the gap and the curves give one under 2.5", "methods_and_checks": ["DFT, in supercells of 120 to 224 sites, with the screened hybrid HSE06, r²SCAN with 1/ε∞ of exact exchange (DD-r²SCAN), the middle-range hybrid HISS and plain r²SCAN. Each has its own band edges and its own curves, along the line between the two charges' minima. A small v is a vacancy. These missed their lab check: half of 16 in HSE06 were 0.12 to 2.3 eV where the measured activation energy is under 0.09, so a high one doesn't show that the real capture is slow."], "members": [{"member": "(+1/0)", "note": "Its own record has further notes. HSE06's, DD-r²SCAN's, HISS's and r²SCAN's rest on an extended curve."}, {"member": "(-1/-2)", "note": "Its own record has further notes.", "HSE06": 0.0, "DD-r²SCAN": 0.06, "r²SCAN": 0.05}]}]}